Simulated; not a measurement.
{"formula": "Ag2CdGeTeSe3", "space_group": "Cm", "property": "point defect", "of": {"defect": "Sr on Ag's site"}, "method": {"name": "HSE06 supercell at one k-point, with the atoms held where r²SCAN+rVV10 left them after a search in PBEsol, and corrected for its size", "program": "VASP 6.6.1, with our DFT code for the band gap and the permittivities, and pydefect 0.10.1 for the correction", "known_error": "Twenty donors' levels were 0.13 eV from measured ones on average, but the eight deeper than 0.1 eV were 0.3 off and the worst 1.2."}, "notes": ["Charges from +1 to −1 were calculated, in a supercell of 48 atoms whose images lie 11.2 Å apart. There, at one mean-value k-point, away from Γ, VASP relaxed twelve defect structures with PBEsol, and then, with r²SCAN+rVV10, the best at each charge that the defect held. A relaxation stops, often at its first step in the second functional, once it is predicted to gain under 4 meV more in the first or 8 meV in the second, and that gain is counted. One that runs out of steps may have up to 50 meV left. The size correction (after Kumagai and Oba) uses a static permittivity of 10.6 to 11.8 by axis, from our DFT code's perturbation theory with r²SCAN. That functional gives this crystal a direct gap of only 0.20 eV, so the permittivity is a rough one, from a coarse k-mesh that avoids the points of high symmetry.", "A shallow level's depth isn't the hybrid's own, since the model takes its mass and permittivity from the study in r²SCAN.", "The remaining notes are on the crystal's structure and ground state.", "r²SCAN+rVV10 puts Cu's and Ag's filled d levels too high, so such a compound's gap is typically 0.6 to 1.1 eV too narrow, and can close."], "caution": "Some of these results are doubtful; see the notes after them.", "structure": {"cell": {"a": 8.529, "b": 8.358, "c": 7.38, "beta": 124.12}, "sites": [["Ag", "4b", 0, 0.2287, 0], ["Cd", "2a", 0.4705, 0, 0.4801], ["Ge", "2a", 0.9653, 0, 0.4816], ["Te", "2a", 0.3313, 0, 0.7476], ["Se", "2a", 0.8499, 0, 0.7087], ["Se", "4b", 0.3644, 0.2721, 0.2451]], "relaxed_in": "r²SCAN+rVV10", "starting_structure": "a calculated one from the Open Quantum Materials Database"}, "values": {"host_band_gap_eV": 0.7, "stable_charges": [1, 0], "transition_levels": [{"charges": "+1/0", "above_valence_band_eV": 0.69, "below_conduction_band_eV": 0.01, "kind": "shallow donor"}]}, "ground_state": {"method": "r²SCAN+rVV10", "program": "our DFT code", "energy_above_hull_meV_per_atom": 40, "magnetic_order": "none"}, "notes_on_the_results": {"notes": ["VASP then ran HSE06 on two of the defect's structures and on the perfect cell, with the atoms held. Those are the states that were stable in r²SCAN or might become so, and the hybrid hasn't tested any other charge. The valence-band top is the perfect cell's highest level, moved by r²SCAN's step from its k-point to the true top, and the gap of 0.7 eV is HSE06's by our DFT code. These values leave out spin–orbit coupling, which narrows the ground state's gap by 0.05 eV.", "As the Fermi level rises through the gap, the defect's charge goes from +1 to 0. (+1/0) is shallow: no deeper state of its electron was found, and a hydrogen-like model with a calculated band mass of 0.094 free-electron masses binds it by roughly 0.01 eV. No negative state was found to be stable in the gap.", "Counting from the valence-band top, the study from r²SCAN+rVV10's energies, in the same gap, has (+1/0) shallow, about 0.01 eV from the conduction-band bottom by a hydrogen-like model.", "At a charge of +1, it has 3 Se at 2.90 to 2.94 Å, 1 Te at 3.20 Å and 1 Ag at 3.36 Å, where Ag had 3 Se at 2.60 to 2.64 Å and 1 Te at 2.77 Å, and lies 0.6 Å off the site.", "With so narrow a gap in r²SCAN the bands are far from parabolic, so the band mass is rough, and so is a shallow level's depth. Only the nearest neighbours are listed, so longer bonds may be left out."]}, "run_times": {"this_property": ["Our DFT code, r²SCAN single point, 2 runs (8 atoms): 15 s (45 k-points) and 33 s (180 k-points) on 4 vCPUs (Intel Xeon).", "Our DFT code, r²SCAN single point with band energies (8 atoms, 96 k-points, bands at 194 k-points): 19 s on 16 vCPUs (AMD EPYC).", "Our DFT code, r²SCAN single point with band energies, 3 runs (8 atoms): from 17 s (96 k-points, bands at 5 k-points) to 20 s (100 k-points, bands at 4 k-points) on 4 vCPUs, summing to 56 s.", "Our DFT code, HSE06 single point with band energies, 2 runs (8 atoms, 75 k-points): 2.3 min (bands at 1 k-point) and 3.0 min (bands at 5 k-points) on 16 vCPUs (AMD EPYC).", "Our DFT code, HSE06 single point (8 atoms, 75 k-points): 2.0 min on 16 vCPUs (AMD EPYC).", "Our DFT code, r²SCAN DFPT permittivity and Born charges with their ground state (8 atoms, 36 k-points): 2.0 min on 16 vCPUs (AMD EPYC).", "Our DFT code, r²SCAN DFPT Γ-point phonons with their ground state (8 atoms, 36 k-points): 11 min on 16 vCPUs (AMD EPYC).", "pydefect, finite-size charge corrections, 19 runs: 2 to 3 s each on 4 vCPUs (AMD EPYC), summing to 48 s.", "Its runs, timed or not, include those on the perfect crystal, and the semilocal search for the defect's structures."]}}